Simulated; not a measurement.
{"formula": "BaTiO3", "space_group": "R3m", "property": "a dopant's or impurity's charge states, levels and formation energy", "of": {"defect": "Ir on Ti's site"}, "series": ["Guests on Ti's site in BaTiO3 (R3m)", "Ir on Ti's site in different crystals"], "results": {"r²SCAN": {"method": {"name": "r²SCAN supercell at one k-point, searched from several starting structures in PBEsol, corrected for its size, and set against HSE06's band edges, with the energies of the states that are stable or nearly so from a larger supercell of 130 atoms", "program": "VASP 6.6.1 for the supercells and the alignment of the band edges, and our DFT code for the host's permittivities, gap in HSE06 and competing phases, with our own scripts for the search, the relaxations and the size correction", "known_error": "As it's run here, against 33 measured levels of 4d and 5d metals on a site (21 in Si or Ge), this method was 0.18 eV off on average, or 14% of the gap (35% at worst), and mostly too high, where guessing mid-gap is 26% off. Any that it didn't find in the gap (5) count as at its edge. That passed our mark. The tests of the method as it's run here weren't blind: the calculation, and our rules for which values count, were refined after results on those cases had been seen, though nothing was fitted to them. Formation energies were checked only for 8 interstitial 3d metals in Si, and were 0.43 eV (16%) from measured ones on average, and mostly too low.", "formation_energies": "They are VASP's, all lowered by 0.03 eV, which is our DFT code's difference from it on single points at a charge of 0, each with its own elements. That is because VASP's PAW files here are lighter. At a charge of +5 the shifted energy still lies about 0.55 eV above our DFT code's."}, "values": {"host_band_gap_in_HSE06_eV": 3.96, "stable_charges": [3, 2, 1, 0, -1], "further_charges_may_be_stable": true, "transition_levels": [{"charges": "+3/+2", "above_valence_band_eV": 0.55, "below_conduction_band_eV": 3.41}, {"charges": "+2/+1", "above_valence_band_eV": 1.59, "below_conduction_band_eV": 2.37}, {"charges": "+1/0", "above_valence_band_eV": 1.86, "below_conduction_band_eV": 2.09}, {"charges": "0/-1", "above_valence_band_eV": 2.0, "below_conduction_band_eV": 1.96}], "formation_energy_with_fermi_level_at_valence_band_top_eV": {"+3": -3.8, "+2": -3.26, "+1": -1.67, "0": 0.2, "-1": 2.2}, "formation_energy_with_fermi_level_in_mid_gap_eV": 0.2, "growth_for_these_energies": {"favours_the_defect": "most", "chemical_potentials_from_elements_at_0_K_eV": {"Ir": 0.0, "Ti": -7.78}, "in_equilibrium_with": ["solid Ba₄TiIr₃O₁₂ (structure by analogy)"]}, "unpaired_electrons": {"+3": 2, "+2": 3, "+1": 2, "0": 1, "-1": 0}, "capture_of_a_carrier": {"charge_before": -1, "captures": "hole", "zero_phonon_line_eV": 2.0, "relaxation_energy_eV": 0.65, "mean_phonon_energy_meV": 74, "huang_rhys_factor": 8.8, "classical_barrier_to_nonradiative_capture_eV": 0.71, "emission_peak_if_radiative_eV": 1.35, "emission_width_at_300_K_eV": 0.54}}, "bader_charges": {"method": "Bader's partition of r²SCAN's density in our DFT code, on VASP's structures and spins, in units of e. They are usually much smaller than formal charges.", "by_the_cell's_charge": {"+5": {"guest": 2.53, "atom_that_it_replaces": 2.3, "nearest_neighbours": [{"element": "O", "count": 6, "mean_charge": -0.97, "in_the_perfect_crystal": -1.29}]}, "+4": {"guest": 2.45, "atom_that_it_replaces": 2.3, "nearest_neighbours": [{"element": "O", "count": 6, "mean_charge": -1.01, "in_the_perfect_crystal": -1.29}]}, "+3": {"guest": 2.35, "atom_that_it_replaces": 2.3, "nearest_neighbours": [{"element": "O", "count": 6, "mean_charge": -1.07, "in_the_perfect_crystal": -1.29}]}, "+2": {"guest": 2.22, "atom_that_it_replaces": 2.3, "nearest_neighbours": [{"element": "O", "count": 6, "mean_charge": -1.13, "in_the_perfect_crystal": -1.29}]}, "+1": {"guest": 2.0, "atom_that_it_replaces": 2.3, "nearest_neighbours": [{"element": "O", "count": 6, "mean_charge": -1.17, "in_the_perfect_crystal": -1.29}]}, "0": {"guest": 1.77, "atom_that_it_replaces": 2.3, "nearest_neighbours": [{"element": "O", "count": 6, "mean_charge": -1.2, "in_the_perfect_crystal": -1.29}]}, "−1": {"guest": 1.51, "atom_that_it_replaces": 2.3, "nearest_neighbours": [{"element": "O", "count": 6, "mean_charge": -1.22, "in_the_perfect_crystal": -1.29}]}}}, "second_code": {"method": "Our DFT code repeated the stable states in r²SCAN as single points on VASP's structures and spins, with its own PAW files and its own energies of the elements. It then searched each for a lower electronic state, with the spin free and the atoms held. The structures, the band edges, any change in a larger supercell and any hydrogen-like estimate are taken from the first calculation, so those aren't checked.", "levels_above_valence_band": {"(+3/+2)": {"VASP_eV": 0.55, "dft_eV": 0.67, "difference_as_percent_of_the_gap": 3.2}, "(+2/+1)": {"VASP_eV": 1.59, "dft_eV": 1.7, "difference_as_percent_of_the_gap": 2.7}, "(+1/0)": {"VASP_eV": 1.86, "dft_eV": 1.99, "difference_as_percent_of_the_gap": 3.2}, "(0/−1)": {"VASP_eV": 2.0, "dft_eV": 2.1, "difference_as_percent_of_the_gap": 2.5}}, "formation_energy_from_the_elements_in_mid_gap": {"VASP_eV": 8.0, "dft_eV": 7.97, "difference_as_percent": -0.4}, "search_by_charge": {"+5": "It found no state more than 0.05 eV lower.", "+4": "It found no state more than 0.05 eV lower.", "+3": "It found no state more than 0.05 eV lower.", "+2": "It found no state more than 0.05 eV lower.", "+1": "It found no state more than 0.05 eV lower.", "0": "It found no state more than 0.05 eV lower.", "−1": "It found no state more than 0.05 eV lower."}}, "g0w0": {"method": "Our DFT code ran G₀W₀ from r²SCAN, without spin–orbit coupling, on the host's own cell, with a k-mesh of 4×4×4, and on the defect's closed shells, with the supercell's 60 sites and one k-point. A closed shell's quasiparticle gives the level with the atoms held, and our own code corrects that for the cell's size, taking its charge as a point. VASP's energy of the relaxation that follows is added where an electron leaves, and subtracted where one arrives. A level that takes several electrons at once is the mean of its steps. These levels weren't converged in the cell's size or checked against measurements, and a d or f level can depend strongly on the functional from which G₀W₀ starts.", "host's_gap_eV": 4.08, "levels": {"(0/−1)": {"r²SCAN's_level_as_percent_of_HSE06's_gap": 51, "G₀W₀'s_level_above_its_valence_band_eV": 1.95, "as_percent_of_its_gap": 48, "steps": [{"from_charge": -1, "to_charge": 0, "G₀W₀'s_level_with_the_atoms_held_eV": 1.25, "r²SCAN's_relaxation_energy_eV": 0.65, "change_in_a_larger_supercell_eV": 0.06}]}}}}, "HSE06": {"method": {"name": "HSE06 supercell at one k-point, with the atoms relaxed from where r²SCAN left them after a search in PBEsol, and corrected for its size, with r²SCAN's changes of energy in a larger supercell of 130 atoms", "program": "Our DFT code, after the semilocal runs in VASP 6.6.1, with our own scripts for the search, the relaxations and the size correction", "known_error": "As it's run here, against 33 measured levels of 4d and 5d metals on a site (21 in Si or Ge), this method was 0.12 eV off on average, or 10% of the gap (32% at worst), and mostly too high, where guessing mid-gap is 26% off. Any that it didn't find in the gap (6) count as at its edge. That passed our mark. The tests of the method as it's run here weren't blind: the calculation, and our rules for which values count, were refined after results on those cases had been seen, though nothing was fitted to them."}, "values": {"host_band_gap_eV": 4.16, "stable_charges": null, "transition_levels": [{"charges": "+4/+3", "above_valence_band_eV": null, "below_conduction_band_eV": null}, {"charges": "+3/+2", "above_valence_band_eV": 0.33, "below_conduction_band_eV": 3.83}, {"charges": "+2/+1", "above_valence_band_eV": 1.43, "below_conduction_band_eV": 2.73}, {"charges": "+1/0", "above_valence_band_eV": 1.8, "below_conduction_band_eV": 2.36}, {"charges": "0/-1", "above_valence_band_eV": 2.04, "below_conduction_band_eV": 2.12}], "capture_of_a_carrier": {"charge_before": 0, "captures": "electron", "zero_phonon_line_eV": 2.12, "relaxation_energy_eV": 0.88, "mean_phonon_energy_meV": 75, "huang_rhys_factor": 11.7, "classical_barrier_to_nonradiative_capture_eV": 0.44, "emission_peak_if_radiative_eV": 1.24, "emission_width_at_300_K_eV": 0.64}}}, "DD-RSH-CAM": {"method": {"name": "DD-RSH-CAM supercell at one k-point, with the atoms relaxed from where r²SCAN left them after a search in PBEsol, and also from where the other hybrid did, and corrected for its size, with r²SCAN's changes of energy in a larger supercell of 130 atoms", "program": "Our DFT code, after the semilocal runs in VASP 6.6.1, with our own scripts for the search, the relaxations and the size correction", "known_error": "As it's run here, against 31 measured levels of 4d and 5d metals on a site (21 in Si or Ge), this method was 0.17 eV off on average, or 13% of the gap (32% at worst), and mostly too high, where guessing mid-gap is 25% off. Any that it didn't find in the gap (6) count as at its edge. That passed our mark. It gave no value for 2 more. The tests of the method as it's run here weren't blind: the calculation, and our rules for which values count, were refined after results on those cases had been seen, though nothing was fitted to them."}, "values": {"host_band_gap_eV": 5.19, "stable_charges": null, "transition_levels": [{"charges": "+4/+3", "above_valence_band_eV": null, "below_conduction_band_eV": null}, {"charges": "+3/+2", "above_valence_band_eV": 0.66, "below_conduction_band_eV": 4.54}, {"charges": "+2/+1", "above_valence_band_eV": 1.82, "below_conduction_band_eV": 3.37}, {"charges": "+1/0", "above_valence_band_eV": 2.25, "below_conduction_band_eV": 2.94}, {"charges": "0/-1", "above_valence_band_eV": 2.46, "below_conduction_band_eV": 2.73}], "capture_of_a_carrier": {"charge_before": 0, "captures": "electron", "zero_phonon_line_eV": 2.73, "relaxation_energy_eV": 1.0, "mean_phonon_energy_meV": 77, "huang_rhys_factor": 13.1, "classical_barrier_to_nonradiative_capture_eV": 0.74, "emission_peak_if_radiative_eV": 1.73, "emission_width_at_300_K_eV": 0.69}}}}, "agreement": "This defect has no settled list of stable charges in HSE06 or DD-RSH-CAM, so the functionals aren't compared on those, or on whether it has donor or acceptor levels. Of the levels that can be compared, (+3/+2) differs most: r²SCAN, HSE06 and DD-RSH-CAM put it 14%, 8% and 13% of the way up their gaps, and differ by 6% of the gap. Levels that aren't settled in HSE06 and DD-RSH-CAM are left out of this comparison, and may differ more. These results aren't independent: the hybrids start from r²SCAN's structures and spins, or from each other's, and try no other charge, and r²SCAN takes HSE06's band edges.", "formation_energy_from_the_elements_in_mid_gap": {"about": "The guest comes from its element at 0 K, and any atom that it replaces returns to its own, so no compound limits their chemical potentials. The Fermi level is in the middle of HSE06's gap, and each method has its own lowest charge there. The elements have r²SCAN's structures and magnetic orders in each method, but for weak moments and moves worth under 0.05 eV, and any change that r²SCAN found in a larger supercell is added in each. Unless it's noted otherwise, the r²SCAN and rev-vdW-DF2 values are VASP's, shifted by our DFT code's difference from it on single points in r²SCAN. The HSE06 value comes from the same code and supercells as its levels, with no dispersion forces. The rev-vdW-DF2 value comes from single points in VASP on r²SCAN's structures and spins, at each charge within 0.5 eV of the lowest in r²SCAN. HSE06's and rev-vdW-DF2's formation energies haven't been checked against measurements. The charge in mid-gap is 0 in r²SCAN, −1 in rev-vdW-DF2.", "r²SCAN": {"program": "VASP, shifted towards our DFT code", "charge": 0, "energy_eV": 7.97}, "HSE06": {"no_value": "It isn't settled in this method."}, "rev-vdW-DF2": {"program": "VASP, shifted towards our DFT code", "charge": -1, "energy_eV": 7.68}, "agreement": {"on_the_sign": "they agree", "spread_eV": 0.29, "spread_as_percent_of_the_mean_size": 4}}, "explaining_quantities": {"about": "These are for the first supercell, and the charges that came out stable, except those whose energy is only an estimate. Each functional relaxes from the last one's structure, and stops once it's predicted to gain under 8 meV more (16 in r²SCAN, after its first step), so distances may be a few hundredths of an Å off its own minimum, or still the last one's. One k-point can split bonds that should be equal, by as much as 6% for a soft centre in a narrow gap, and so a splitting of that size doesn't show a real distortion. A guest's move off its site may be false too. Orbitals are Kohn–Sham ones at the supercell's one k-point, which misses the band edges, and count from that functional's own valence-band top with no correction for the cell's charge, so they aren't transition levels. The nearest atoms needn't all be bonded.", "host_band_edges_on_r²SCAN's_structure_with_the_mean_potentials_aligned": {"r²SCAN": {"valence_band_top_eV": 0.0, "conduction_band_bottom_eV": 2.83}, "HSE06": {"valence_band_top_eV": -0.73, "conduction_band_bottom_eV": 3.23}}, "host_static_permittivity_in_r²SCAN_principal_values": [23.8, 46.5, 46.5], "r²SCAN": {"moments_and_shares": "within VASP's atomic spheres", "nearest_atoms_of_the_replaced_atom_Å": {"O": [1.89, 1.89, 1.9, 2.13, 2.14, 2.14]}, "by_charge": {"+5": {"is_settled": false, "nearest_atoms_Å": {"O": [1.88, 1.88, 1.89, 1.89, 1.89, 1.9]}, "guest_off_its_site_Å": 0.12, "largest_move_of_a_host_atom_Å": 0.23, "the_cell's_moment_μB": 0, "highest_filled_orbital": {"eV": -0.09, "percent_on_the_guest": 2}, "lowest_empty_orbital": {"eV": 0.03, "percent_on_the_guest": 36}}, "+4": {"is_settled": false, "nearest_atoms_Å": {"O": [1.88, 1.89, 1.89, 1.91, 1.92, 1.92]}, "guest_off_its_site_Å": 0.12, "largest_move_of_a_host_atom_Å": 0.23, "the_cell's_moment_μB": 1, "moment_on_the_guest_μB": 0.55, "highest_filled_orbital": {"eV": -0.08, "percent_on_the_guest": 3}, "lowest_empty_orbital": {"eV": 0.05, "percent_on_the_guest": 34}}, "+3": {"nearest_atoms_Å": {"O": [1.9, 1.9, 1.91, 1.92, 1.95, 1.95]}, "guest_off_its_site_Å": 0.12, "largest_move_of_a_host_atom_Å": 0.22, "the_cell's_moment_μB": 2, "moment_on_the_guest_μB": 0.96, "highest_filled_orbital": {"eV": 0.03, "percent_on_the_guest": 33}, "lowest_empty_orbital": {"eV": 0.26, "percent_on_the_guest": 41}}, "+2": {"nearest_atoms_Å": {"O": [1.93, 1.94, 1.94, 1.97, 1.98, 1.98]}, "guest_off_its_site_Å": 0.13, "largest_move_of_a_host_atom_Å": 0.15, "the_cell's_moment_μB": 3, "moment_on_the_guest_μB": 1.48, "highest_filled_orbital": {"eV": 0.15, "percent_on_the_guest": 37}, "lowest_empty_orbital": {"eV": 1.3, "percent_on_the_guest": 53}}, "+1": {"nearest_atoms_Å": {"O": [1.91, 1.95, 2.02, 2.02, 2.05, 2.06]}, "guest_off_its_site_Å": 0.14, "largest_move_of_a_host_atom_Å": 0.13, "the_cell's_moment_μB": 2, "moment_on_the_guest_μB": 1.08, "highest_filled_orbital": {"eV": 0.84, "percent_on_the_guest": 51}, "lowest_empty_orbital": {"eV": 1.43, "percent_on_the_guest": 56}}, "0": {"nearest_atoms_Å": {"O": [2.0, 2.02, 2.03, 2.05, 2.08, 2.08]}, "guest_off_its_site_Å": 0.12, "largest_move_of_a_host_atom_Å": 0.13, "the_cell's_moment_μB": 1, "moment_on_the_guest_μB": 0.59, "highest_filled_orbital": {"eV": 0.9, "percent_on_the_guest": 56}, "lowest_empty_orbital": {"eV": 1.4, "percent_on_the_guest": 59}}, "-1": {"nearest_atoms_Å": {"O": [2.07, 2.08, 2.08, 2.08, 2.08, 2.08]}, "guest_off_its_site_Å": 0.11, "largest_move_of_a_host_atom_Å": 0.13, "the_cell's_moment_μB": 0, "highest_filled_orbital": {"eV": 0.98, "percent_on_the_guest": 60}, "lowest_empty_orbital": {"eV": 2.82, "percent_on_the_guest": 2}}}}, "HSE06": {"moments_and_shares": "Hirshfeld's and Voronoi's, in our DFT code", "nearest_atoms_of_the_replaced_atom_Å": {"O": [1.85, 1.85, 1.86, 2.18, 2.19, 2.19]}, "by_charge": {"+4": {"is_settled": false, "nearest_atoms_Å": {"O": [1.83, 1.84, 1.87, 1.87, 1.88, 1.88]}, "guest_off_its_site_Å": 0.18, "largest_move_of_a_host_atom_Å": 0.29, "the_cell's_moment_μB": 1, "moment_on_the_guest_μB": 0.41, "highest_filled_orbital": {"eV": -0.07, "percent_on_the_guest": 0}, "lowest_empty_orbital": {"eV": 1.13, "percent_on_the_guest": 36}}, "+3": {"is_settled": false, "nearest_atoms_Å": {"O": [1.86, 1.86, 1.87, 1.88, 1.91, 1.95]}, "guest_off_its_site_Å": 0.19, "largest_move_of_a_host_atom_Å": 0.26, "the_cell's_moment_μB": 2, "moment_on_the_guest_μB": 0.98, "highest_filled_orbital": {"eV": -0.02, "percent_on_the_guest": 23}, "lowest_empty_orbital": {"eV": 1.34, "percent_on_the_guest": 37}}, "+2": {"is_settled": false, "nearest_atoms_Å": {"O": [1.9, 1.9, 1.9, 1.96, 1.97, 1.97]}, "guest_off_its_site_Å": 0.2, "largest_move_of_a_host_atom_Å": 0.15, "the_cell's_moment_μB": 3, "moment_on_the_guest_μB": 1.54, "highest_filled_orbital": {"eV": 0.08, "percent_on_the_guest": 27}, "lowest_empty_orbital": {"eV": 2.45, "percent_on_the_guest": 45}}, "+1": {"is_settled": false, "nearest_atoms_Å": {"O": [1.87, 1.94, 1.98, 1.98, 2.05, 2.05]}, "guest_off_its_site_Å": 0.18, "largest_move_of_a_host_atom_Å": 0.16, "the_cell's_moment_μB": 2, "moment_on_the_guest_μB": 1.13, "highest_filled_orbital": {"eV": 0.86, "percent_on_the_guest": 41}, "lowest_empty_orbital": {"eV": 2.73, "percent_on_the_guest": 48}}, "0": {"is_settled": false, "nearest_atoms_Å": {"O": [1.97, 1.99, 2.04, 2.05, 2.07, 2.08]}, "guest_off_its_site_Å": 0.18, "largest_move_of_a_host_atom_Å": 0.13, "the_cell's_moment_μB": 1, "moment_on_the_guest_μB": 0.62, "highest_filled_orbital": {"eV": 1.03, "percent_on_the_guest": 46}, "lowest_empty_orbital": {"eV": 2.81, "percent_on_the_guest": 51}}, "-1": {"is_settled": false, "nearest_atoms_Å": {"O": [2.07, 2.07, 2.08, 2.08, 2.08, 2.09]}, "guest_off_its_site_Å": 0.17, "largest_move_of_a_host_atom_Å": 0.14, "the_cell's_moment_μB": 0, "highest_filled_orbital": {"eV": 1.14, "percent_on_the_guest": 51}, "lowest_empty_orbital": {"eV": 4.23, "percent_on_the_guest": 2}}}}, "DD-RSH-CAM": {"moments_and_shares": "Hirshfeld's and Voronoi's, in our DFT code", "nearest_atoms_of_the_replaced_atom_Å": {"O": [1.84, 1.84, 1.85, 2.19, 2.2, 2.2]}, "by_charge": {"+4": {"is_settled": false, "nearest_atoms_Å": {"O": [1.84, 1.84, 1.86, 1.88, 1.99, 1.99]}, "guest_off_its_site_Å": 0.13, "largest_move_of_a_host_atom_Å": 0.31, "the_cell's_moment_μB": 1, "moment_on_the_guest_μB": 1.24, "highest_filled_orbital": {"eV": -0.08, "percent_on_the_guest": 0}, "lowest_empty_orbital": {"eV": 2.54, "percent_on_the_guest": 8}}, "+3": {"is_settled": false, "nearest_atoms_Å": {"O": [1.86, 1.88, 1.89, 1.9, 1.93, 2.01]}, "guest_off_its_site_Å": 0.17, "largest_move_of_a_host_atom_Å": 0.31, "the_cell's_moment_μB": 2, "moment_on_the_guest_μB": 1.43, "highest_filled_orbital": {"eV": -0.04, "percent_on_the_guest": 0}, "lowest_empty_orbital": {"eV": 2.64, "percent_on_the_guest": 8}}, "+2": {"is_settled": false, "nearest_atoms_Å": {"O": [1.88, 1.88, 1.88, 1.96, 1.97, 1.97]}, "guest_off_its_site_Å": 0.21, "largest_move_of_a_host_atom_Å": 0.16, "the_cell's_moment_μB": 3, "moment_on_the_guest_μB": 1.62, "highest_filled_orbital": {"eV": -0.02, "percent_on_the_guest": 0}, "lowest_empty_orbital": {"eV": 3.36, "percent_on_the_guest": 46}}, "+1": {"is_settled": false, "nearest_atoms_Å": {"O": [1.85, 1.93, 1.98, 1.98, 2.06, 2.06]}, "guest_off_its_site_Å": 0.19, "largest_move_of_a_host_atom_Å": 0.17, "the_cell's_moment_μB": 2, "moment_on_the_guest_μB": 1.18, "highest_filled_orbital": {"eV": 0.79, "percent_on_the_guest": 40}, "lowest_empty_orbital": {"eV": 3.69, "percent_on_the_guest": 49}}, "0": {"is_settled": false, "nearest_atoms_Å": {"O": [1.96, 1.98, 2.05, 2.05, 2.07, 2.09]}, "guest_off_its_site_Å": 0.18, "largest_move_of_a_host_atom_Å": 0.14, "the_cell's_moment_μB": 1, "moment_on_the_guest_μB": 0.66, "highest_filled_orbital": {"eV": 0.97, "percent_on_the_guest": 45}, "lowest_empty_orbital": {"eV": 3.76, "percent_on_the_guest": 53}}, "-1": {"is_settled": false, "nearest_atoms_Å": {"O": [2.08, 2.08, 2.08, 2.09, 2.09, 2.1]}, "guest_off_its_site_Å": 0.17, "largest_move_of_a_host_atom_Å": 0.15, "the_cell's_moment_μB": 0, "highest_filled_orbital": {"eV": 1.05, "percent_on_the_guest": 51}, "lowest_empty_orbital": {"eV": 5.26, "percent_on_the_guest": 2}}}}}, "structure": {"host": {"relaxed_in": "r²SCAN", "relaxed_by": "our DFT code", "cell": {"a": 5.68, "c": 6.994}, "sites": [["Ba", "3a", 0, 0, 0], ["Ti", "3a", 0, 0, 0.4865], ["O", "9b", 0.1634, 0.8366, 0.3496]], "starting_structure": "a measured one from the Crystallography Open Database"}, "defect_in_r²SCAN": {"supercell_vectors_Å": [[-5.68, 6.558, -4.663], [2.84, 8.198, 4.663], [5.68, 6.558, -4.663]], "the_16_nearest_atoms_from_the_guest_by_charge_Å": {"+5, not settled": [["O", -1.33, -0.76, -1.08], ["O", 1.34, -0.75, -1.08], ["O", -1.32, 0.77, 1.11], ["O", 1.33, 0.79, 1.09], ["O", 0.02, -1.53, 1.11], ["O", 0.0, 1.56, -1.08], ["Ba", -2.84, -1.65, 1.16], ["Ba", 2.87, -1.62, 1.17], ["Ba", 0.0, -3.29, -1.19], ["Ba", -2.85, 1.66, -1.16], ["Ba", 0.01, 0.02, 3.52], ["Ba", 2.87, 1.66, -1.19], ["Ba", 0.0, 3.33, 1.17], ["Ba", 0.01, 0.01, -3.55], ["Ti", -2.9, -1.67, -2.49], ["Ti", 0.04, 3.38, -2.45]], "+4, not settled": [["O", -1.32, -0.77, -1.09], ["O", 1.32, 0.79, 1.11], ["O", 1.34, -0.77, -1.09], ["O", -1.32, 0.78, 1.13], ["O", 0.01, 1.58, -1.09], ["O", 0.01, -1.55, 1.13], ["Ba", -2.84, -1.65, 1.15], ["Ba", 2.86, -1.62, 1.16], ["Ba", 0.01, -3.28, -1.19], ["Ba", -2.85, 1.65, -1.16], ["Ba", 0.0, 0.01, 3.5], ["Ba", 2.86, 1.65, -1.19], ["Ba", -0.01, 3.32, 1.16], ["Ba", 0.02, 0.01, -3.53], ["Ti", 0.05, 3.36, -2.44], ["Ti", -0.04, -3.41, 2.38]], "+3": [["O", -1.35, -0.77, -1.09], ["O", 1.36, -0.77, -1.09], ["O", -1.34, 0.78, 1.12], ["O", 1.35, 0.79, 1.11], ["O", 0.01, -1.58, 1.14], ["O", 0.0, 1.6, -1.12], ["Ba", -2.83, -1.65, 1.15], ["Ba", 2.85, -1.62, 1.16], ["Ba", 0.0, -3.28, -1.18], ["Ba", -2.84, 1.65, -1.17], ["Ba", 0.0, 0.01, 3.49], ["Ba", 2.85, 1.65, -1.19], ["Ba", 0.0, 3.31, 1.14], ["Ba", 0.01, 0.01, -3.53], ["Ti", 0.05, 3.33, -2.43], ["Ti", -0.05, -3.4, 2.36]], "+2": [["O", -1.37, -0.79, -1.11], ["O", 1.38, -0.79, -1.1], ["O", 0.0, 1.6, -1.1], ["O", 0.01, -1.59, 1.16], ["O", -1.38, 0.81, 1.16], ["O", 1.39, 0.81, 1.16], ["Ba", -2.83, -1.64, 1.13], ["Ba", 2.85, -1.63, 1.14], ["Ba", -2.83, 1.63, -1.19], ["Ba", 0.0, -3.27, -1.2], ["Ba", 0.0, 0.01, 3.48], ["Ba", 0.0, 3.3, 1.14], ["Ba", 2.84, 1.64, -1.2], ["Ba", 0.0, 0.0, -3.52], ["Ti", -2.94, 1.69, 2.28], ["Ti", 2.94, 1.7, 2.28]], "+1": [["O", -1.35, -0.78, -1.09], ["O", 1.36, 0.79, 1.15], ["O", 1.42, -0.83, -1.17], ["O", 0.0, 1.65, -1.16], ["O", 0.0, -1.66, 1.19], ["O", -1.45, 0.84, 1.19], ["Ba", -0.02, 3.27, 1.11], ["Ba", 2.83, -1.64, 1.12], ["Ba", -0.02, 0.0, 3.46], ["Ba", 2.82, 1.63, -1.21], ["Ba", -2.85, -1.64, 1.13], ["Ba", 0.0, -3.27, -1.2], ["Ba", -2.84, 1.64, -1.2], ["Ba", 0.0, 0.0, -3.52], ["Ti", -0.02, -3.36, 2.25], ["Ti", -2.92, 1.67, 2.25]], "0": [["O", -1.41, -0.82, -1.15], ["O", 0.01, 1.66, -1.15], ["O", 0.01, -1.63, 1.2], ["O", 1.43, 0.84, 1.2], ["O", 1.47, -0.85, -1.2], ["O", -1.45, 0.86, 1.22], ["Ba", -2.83, -1.63, 1.13], ["Ba", -0.01, -3.25, -1.18], ["Ba", 2.83, -1.64, 1.14], ["Ba", -2.82, 1.64, -1.19], ["Ba", 2.83, 1.64, -1.19], ["Ba", -0.01, 3.3, 1.13], ["Ba", 0.0, 0.01, 3.49], ["Ba", -0.01, 0.02, -3.5], ["Ti", -2.86, 1.65, 2.23], ["Ti", 2.86, 1.66, 2.25]], "-1": [["O", -1.46, -0.85, -1.2], ["O", 1.47, -0.85, -1.19], ["O", 0.0, 1.7, -1.19], ["O", -1.45, 0.85, 1.23], ["O", 0.01, -1.68, 1.23], ["O", 1.45, 0.85, 1.23], ["Ba", 0.0, -3.26, -1.18], ["Ba", -2.84, -1.64, 1.13], ["Ba", 2.84, -1.63, 1.14], ["Ba", -2.82, 1.64, -1.18], ["Ba", 2.83, 1.63, -1.18], ["Ba", -0.01, 3.29, 1.14], ["Ba", 0.0, 0.01, -3.49], ["Ba", 0.01, 0.01, 3.49], ["Ti", -2.84, 1.64, 2.24], ["Ti", 2.84, 1.65, 2.24]]}}}, "notes": {"on all the methods": ["Charges from +5 to −3 were calculated, in a supercell of 60 atoms whose images lie 9.8 Å apart. There, at one mean-value k-point, away from Γ, VASP relaxed 84 defect structures with PBEsol, and then, with r²SCAN, the best at each charge that the defect held. A relaxation stops, often at its first step in the second functional, once it is predicted to gain under 4 meV more in the first or 8 meV in the second (16 after its first step), and that gain is counted. One that runs out of steps may have up to 50 meV left. The size correction (after Kumagai and Oba) uses a static permittivity of 24 to 47 by axis. Of the structures in PBEsol, 36 began from random distortions, at charges of +5, +4, +3, +2, +1, 0 and −1. Where PBEsol left other forms near the best there, the lowest few were relaxed in r²SCAN too. That stage found no clearly lower state that is counted.", "Only the nearest neighbours are listed, so longer bonds may be left out.", "Every value leaves out spin–orbit coupling, which in r²SCAN hardly changes the host's gap. It is strong in the 5d shell of Ir, so any level or spin that involves that shell is less sure.", "The host was relaxed with its symmetry kept. On a coarser k-mesh that both codes took, VASP's gap with the supercell's PAW files differs from our DFT code's in HSE06 by −0.079 eV (−2.0%), and in DD-RSH-CAM by −0.089 eV (−1.8%). The conduction-band bottom is set by our DFT code's gap, so depths below it from VASP's cells would change by as much against VASP's own.", "DD-RSH-CAM's share of exact exchange comes from the electronic permittivity in r²SCAN, and wasn't made self-consistent. Fitted to the screening in the random-phase approximation on r²SCAN's bands, its inverse range is 1.46 Å⁻¹.", "The search can still miss a lower structure. In 91 settled defects of a random sample, twelve further random starting structures at each charge that they held lowered the least energy at some Fermi level by over 0.1 eV in 11, in r²SCAN's first supercell. The median of those falls was 0.4 eV (17% of the gap), and the largest 1.9 eV. Counting unstable charges too, 27 of 424 states fell by over 0.1 eV. This record's values include no such further random structures.", "To scale any error here, 0.1 eV is 2.5% of this crystal's gap in HSE06. The tests and other runs of ours that the methods' notes cite mostly used earlier builds of the programs."], "on r²SCAN": ["Aligned by the mean electrostatic potential, HSE06's valence-band top lies 0.73 eV below r²SCAN's, and its conduction-band bottom 0.41 eV above r²SCAN's, whose gap is 2.83 eV with the supercell's settings. Unless it is said below, a deep level stays put while those edges move, so its depth changes by that edge's shift.", "With r²SCAN, VASP also relaxed the states that are stable or nearly so in a larger supercell, of 130 atoms whose images lie 12.7 Å apart, and corrected them likewise. That changed their energies by +0.43 eV at +3, +0.20 eV at +2, +0.04 eV at +1, −0.02 eV at 0 and +0.04 eV at −1. One more state was run in that cell, but at a charge of +5, not every run there finished and came to rest, so its energy is less sure. One more state was run in that cell, but at a charge of +4, a carrier that was held in the first cell didn't stay localised there by our test, which can be too strict, so its energy is less sure. The results include those changes, while the structures and the relaxation that follows a capture are the first cell's. Any other charge takes the change of the nearest one that was repeated. Counting from the valence-band top, the first cell alone gave (+5/+4) at 0.36 eV; (+4/+3) at 0.47 eV; (+3/+2) at 0.78 eV; (+2/+1) at 1.75 eV; (+1/0) at 1.93 eV; (0/−1) at 1.94 eV. Not all of that is settled. A still larger cell might move (+3/+2) and (+2/+1) by up to as much again, either way.", "At a charge of −1, it has 6 O at 2.08 Å, where Ti had 6 O at 1.87 to 2.16 Å. At a charge of 0, with one unpaired electron and 61% of the atoms' spin on one Ir, it has 6 O at 2.00 to 2.08 Å, where Ti had 6 O at 1.87 to 2.16 Å. At a charge of +1, with two unpaired electrons and 57% of the atoms' spin on one Ir, it has 6 O at 1.91 to 2.06 Å, where Ti had 6 O at 1.87 to 2.16 Å. At a charge of +2, with three unpaired electrons and 53% of the atoms' spin on one Ir, it has 6 O at 1.93 to 1.98 Å, where Ti had 6 O at 1.87 to 2.16 Å. At a charge of +3, with two unpaired electrons and 50% of the atoms' spin on one Ir, it has 6 O at 1.90 to 1.95 Å, where Ti had 6 O at 1.87 to 2.16 Å.", "At a charge of −1 the defect can capture a hole from the valence-band top, which frees 2.00 eV. The atoms then move, by 1.1 amu^½ Å in mass-weighted distance, and give 0.65 eV to phonons, so the emission peaks at 1.35 eV. Of that relaxation, 0.28 eV is the correction for the cell's size, mostly for the ions' polarisation beyond it. The motion and its forces are only those within the cell. By the forces that set off that motion, the phonons' mean energy is 74 meV, and so the Huang–Rhys factor is 8.8. That makes the band 0.51 eV wide at half its height in the cold, and 0.54 eV at 300 K. The two states' parabolas cross 0.71 eV up, which is the classical barrier to capture without light. Any error in HSE06's gap passes into these energies. Stiff modes rule the phonons' mean energy, so the Huang–Rhys factor is a lower bound. This isn't the light of a transition within Ir's own d or f shells, which wasn't calculated. The hole is taken from its band's edge, though by this method it first traps itself in this crystal, by 0.28 eV, which would lower the zero-phonon line by as much. In our tests of an earlier version of this method in GaN, emission peaks were 0.15 to 0.9 eV too low, or 4 to 26% of its gap.", "Where Ir has a partly filled d or f shell, its levels are less sure, since r²SCAN misplaces such a shell. At a charge of +5 the correction for the cell's size is 0.7 eV. It takes the charge as a point, and hasn't been tested here at so high a charge, so what rests on that state is less sure than usual.", "At a charge of +5 the larger supercell gave no usable energy for its lowest state, so that charge's energy and levels aren't settled. At a charge of +4 the larger supercell gave no usable energy for its lowest state, so that charge's energy and levels aren't settled. Whether a charge more positive than +3 is stable isn't known, since that turns on an energy that this method can't give.", "These numbers aren't settled, and are only for information. With the Fermi level at the valence-band top, the formation energy came out at −4.63 eV at a charge of +5 and −4.27 eV at +4. Counted from the valence-band top, the runs put the level (+5/+4) at 0.36 eV and the level (+4/+3) at 0.47 eV.", "O₂ is taken as no richer than at 1000 K and 1 bar, and all else is at 0 K. With the Fermi level less than 1.67 eV above the valence-band top, or less than 1.76 eV below the conduction-band bottom, its energy is below zero, so it would form until it had pushed the Fermi level back.", "The level (+3/+2) lies inside r²SCAN's own valence band, and would leave the gap if it moved with that edge to HSE06's. The charge 0 is stable by only 0.07 eV, which is within this method's error, so it may not be stable at all. In such a compound of Ti, HSE06's gap may be too wide as well as too narrow, and the levels' depths err with it. The edges' error also passes into the formation energies of charged states, and of those with a shallow or localised carrier.", "The chemical potentials rest on energies at 0 K in r²SCAN, by our DFT code, of the elements, the host and any competing phases, each relaxed within its symmetry and searched for lower magnetic states in small cells. Those phases were picked from lists of known and predicted crystals by earlier calculations and learned potentials' estimates, so one may have been missed. Unmeasured cells that seem to be only the host with a little of the guest weren't counted.", "The formation energy depends only on the difference between the two chemical potentials, and other pairs may give the same.", "The potentials depend on a compound of which our lists have no measured structure. If it isn't really so stable, the defect would usually cost less."], "on HSE06": ["Our DFT code then relaxed the perfect cell and seven of the defect's structures in HSE06, on the same lattice. The perfect cell's atoms moved by up to 0.04 Å, which gained 0.23 eV, and the defect's structures were given the same moves beforehand. The valence-band top and the gap of 4.16 eV are HSE06's by our DFT code for the crystal's own cell, whose atoms were relaxed likewise, but on a k-mesh and with its symmetry kept. That widened the gap by 0.20 eV.", "The study in r²SCAN has these doubts. At a charge of +5 the larger supercell gave no usable energy for its lowest state, so that charge's energy and levels aren't settled. At a charge of +4 the larger supercell gave no usable energy for its lowest state, so that charge's energy and levels aren't settled. Whether a charge more positive than +3 is stable isn't known, since that turns on an energy that this method can't give. The hybrid started only from its structures, so a level beside a charge of +5 and +4 isn't settled here either.", "At each structure's end our DFT code searched for a lower electronic state, with the net spin free. The atoms were held in that search, so it can miss a state that is lower only once they have moved. At a charge of +5 the state that counts is that search's, with opposed moments and no net spin, and lies 0.04 eV below the state with no net spin from which the search began, which is part of its gain on relaxing.", "With r²SCAN, VASP also relaxed the states that are stable or nearly so in a larger supercell, of 130 atoms whose images lie 12.7 Å apart, and corrected them likewise. That changed their energies by +0.43 eV at +3, +0.20 eV at +2, +0.04 eV at +1, −0.02 eV at 0 and +0.04 eV at −1. One more state was run in that cell, but at a charge of +5, not every run there finished and came to rest, so its energy is less sure. One more state was run in that cell, but at a charge of +4, a carrier that was held in the first cell didn't stay localised there by our test, which can be too strict, so its energy is less sure. HSE06 wasn't run in that cell, and its energies at those charges are given the same changes. A still larger cell might move a level by up to as much again, either way. Any other charge takes the change of the nearest one that was repeated.", "As the Fermi level rises through the gap, the defect's charge seems to go from +4 to +3, then +2, then +1, then 0, then −1. (+4/+3) isn't settled, and came out 0.16 eV above the valence-band top and 3.99 eV below the conduction-band bottom. (+3/+2) lies 0.33 eV above the valence-band top and 3.83 eV below the conduction-band bottom. (+2/+1) lies 1.43 eV above the valence-band top and 2.73 eV below the conduction-band bottom. (+1/0) lies 1.80 eV above the valence-band top and 2.36 eV below the conduction-band bottom. (0/−1) lies 2.04 eV above the valence-band top and 2.12 eV below the conduction-band bottom.", "Counting from the valence-band top, the study from r²SCAN's energies, in HSE06's gap of 3.96 eV on r²SCAN's structure, has (+5/+4) at 0.36 eV; (+4/+3) at 0.47 eV; (+3/+2) at 0.55 eV; (+2/+1) at 1.59 eV; (+1/0) at 1.86 eV; (0/−1) at 2.00 eV. Not all of that study's levels are settled.", "At a charge of −1, it has 6 O at 2.08 Å, where Ti had 6 O at 1.83 to 2.22 Å. At a charge of 0, with one unpaired electron and 61% of the atoms' spin on one Ir, it has 6 O at 1.97 to 2.08 Å, where Ti had 6 O at 1.83 to 2.22 Å. At a charge of +1, with two unpaired electrons and 56% of the atoms' spin on one Ir, it has 6 O at 1.87 to 2.05 Å, where Ti had 6 O at 1.83 to 2.22 Å. At a charge of +2, with three unpaired electrons and 51% of the atoms' spin on one Ir, it has 6 O at 1.90 to 1.97 Å, where Ti had 6 O at 1.83 to 2.22 Å. At a charge of +3, with two unpaired electrons and 48% of the atoms' spin on one Ir, it has 6 O at 1.86 to 1.95 Å, where Ti had 6 O at 1.83 to 2.22 Å.", "The defect's own relaxation in HSE06 gained 0.56 eV at +5, 0.43 eV at +4, 0.25 eV at +3, 0.13 eV at +2, 0.10 eV at +1, 0.10 eV at 0 and 0.11 eV at −1.", "At a charge of 0 the defect can capture an electron from the conduction-band bottom, which frees 2.12 eV. The atoms then move, by 1.2 amu^½ Å in mass-weighted distance, and give 0.88 eV to phonons, so the emission peaks at 1.24 eV. Of that relaxation, 0.37 eV is the correction for the cell's size, mostly for the ions' polarisation beyond it. The motion and its forces are only those within the cell. By the forces that set off that motion, the phonons' mean energy is 75 meV, and so the Huang–Rhys factor is 12. That makes the band 0.60 eV wide at half its height in the cold, and 0.64 eV at 300 K. The two states' parabolas cross 0.44 eV up, which is the classical barrier to capture without light. Any error in HSE06's gap passes into these energies. Stiff modes rule the phonons' mean energy, so the Huang–Rhys factor is a lower bound. This isn't the light of a transition within Ir's own d or f shells, which wasn't calculated. This hybrid's light, as it's calculated here, wasn't checked against measurement.", "Where Ir has a partly filled d or f shell, its levels are less sure, since its starting structures and spins come from semilocal functionals, and a hybrid too can misplace such a shell. That near the valence-band top, and at so high a charge, (+4/+3) may not lie in the gap at all, given the error of the correction for the cell's size.", "In such a compound of Ti, HSE06's gap may be too wide as well as too narrow, and the levels' depths err with it.", "The search can miss holes that are trapped on separate anions, and the hybrid was given a further start for them only where its notes say so, on one choice of atoms. So a state with several holes may lie lower than any here, by some tenths of an eV or more, which would move or add levels on the valence band's side."], "on DD-RSH-CAM": ["Our DFT code then relaxed the perfect cell and eight of the defect's structures in DD-RSH-CAM, on the same lattice. The perfect cell's atoms moved by up to 0.04 Å, which gained 0.33 eV, and the defect's structures were given the same moves beforehand. The valence-band top and the gap of 5.19 eV are DD-RSH-CAM's by our DFT code for the crystal's own cell, whose atoms were relaxed likewise, but on a k-mesh and with its symmetry kept. That widened the gap by 0.26 eV. DD-RSH-CAM's share of exact exchange falls from 100% at short range to 19% at long range, which is the inverse of the crystal's electronic permittivity, and is half way between at 0.3 Å. Where a band edge is made of d levels whose shell isn't full, DD-RSH-CAM's gap can be far too wide: by 1 to 3 eV in the monoxides from MnO to NiO (Liu et al., 2020, J. Phys.: Condens. Matter 32, 015502). In our tests it is 0.7 eV too wide in TiO₂, whose shell is empty, and in LiCoO₂, whose cobalt has no moment, it is 6.5 eV where HSE06 gives 4.2.", "The study in r²SCAN has these doubts. At a charge of +5 the larger supercell gave no usable energy for its lowest state, so that charge's energy and levels aren't settled. At a charge of +4 the larger supercell gave no usable energy for its lowest state, so that charge's energy and levels aren't settled. Whether a charge more positive than +3 is stable isn't known, since that turns on an energy that this method can't give. The hybrid started only from its structures and what those became in the other hybrid, so a level beside a charge of +5 and +4 isn't settled here either.", "At each structure's end our DFT code searched for a lower electronic state, with the net spin free. The atoms were held in that search, so it can miss a state that is lower only once they have moved. At a charge of +5 it found a state 0.63 eV lower, with a net moment of 0.0 μB, which isn't counted, since the host's atoms take moments in it.", "At a charge of +5 the defect was also relaxed from the structure and spin that it has in HSE06, which gave no clearly lower state that it holds tightly.", "With r²SCAN, VASP also relaxed the states that are stable or nearly so in a larger supercell, of 130 atoms whose images lie 12.7 Å apart, and corrected them likewise. That changed their energies by +0.43 eV at +3, +0.20 eV at +2, +0.04 eV at +1, −0.02 eV at 0 and +0.04 eV at −1. One more state was run in that cell, but at a charge of +5, not every run there finished and came to rest, so its energy is less sure. One more state was run in that cell, but at a charge of +4, a carrier that was held in the first cell didn't stay localised there by our test, which can be too strict, so its energy is less sure. DD-RSH-CAM wasn't run in that cell, and its energies at those charges are given the same changes. A still larger cell might move a level by up to as much again, either way. Any other charge takes the change of the nearest one that was repeated.", "As the Fermi level rises through the gap, the defect's charge seems to go from +4 to +3, then +2, then +1, then 0, then −1. (+4/+3) isn't settled, and came out 0.64 eV above the valence-band top and 4.55 eV below the conduction-band bottom. (+3/+2) lies 0.66 eV above the valence-band top and 4.54 eV below the conduction-band bottom. (+2/+1) lies 1.82 eV above the valence-band top and 3.37 eV below the conduction-band bottom. (+1/0) lies 2.25 eV above the valence-band top and 2.94 eV below the conduction-band bottom. (0/−1) lies 2.46 eV above the valence-band top and 2.73 eV below the conduction-band bottom.", "Counting from the valence-band top, the study from r²SCAN's energies, in HSE06's gap of 4.0 eV, has (+5/+4) at 0.36 eV; (+4/+3) at 0.47 eV; (+3/+2) at 0.55 eV; (+2/+1) at 1.59 eV; (+1/0) at 1.86 eV; (0/−1) at 2.00 eV. That puts (+5/+4) 3.60 eV, (+4/+3) 3.49 eV, (+3/+2) 3.41 eV, (+2/+1) 2.37 eV, (+1/0) 2.09 eV and (0/−1) 1.96 eV below HSE06's conduction-band bottom. Not all of that study's levels are settled.", "At a charge of −1, it has 6 O at 2.09 Å, where Ti had 6 O at 1.82 to 2.22 Å. At a charge of 0, with one unpaired electron and 63% of the atoms' spin on one Ir, it has 6 O at 1.96 to 2.09 Å, where Ti had 6 O at 1.82 to 2.22 Å. At a charge of +1, with two unpaired electrons and 58% of the atoms' spin on one Ir, it has 6 O at 1.85 to 2.06 Å, where Ti had 6 O at 1.82 to 2.22 Å. At a charge of +2, with three unpaired electrons and 53% of the atoms' spin on one Ir, it has 6 O at 1.88 to 1.97 Å, where Ti had 6 O at 1.82 to 2.22 Å. At a charge of +3, with two unpaired electrons and 59% of the atoms' spin on one Ir and one O, it has 6 O at 1.86 to 2.01 Å, where Ti had 6 O at 1.82 to 2.22 Å.", "The defect's own relaxation in DD-RSH-CAM gained 0.79 eV at +5, 0.51 eV at +4, 0.32 eV at +3, 0.17 eV at +2, 0.13 eV at +1, 0.11 eV at 0 and 0.14 eV at −1.", "At a charge of 0 the defect can capture an electron from the conduction-band bottom, which frees 2.73 eV. The atoms then move, by 1.3 amu^½ Å in mass-weighted distance, and give 1.00 eV to phonons, so the emission peaks at 1.73 eV. Of that relaxation, 0.40 eV is the correction for the cell's size, mostly for the ions' polarisation beyond it. The motion and its forces are only those within the cell. By the forces that set off that motion, the phonons' mean energy is 77 meV, and so the Huang–Rhys factor is 13. That makes the band 0.65 eV wide at half its height in the cold, and 0.69 eV at 300 K. The two states' parabolas cross 0.74 eV up, which is the classical barrier to capture without light. Any error in DD-RSH-CAM's gap passes into these energies. Stiff modes rule the phonons' mean energy, so the Huang–Rhys factor is a lower bound. This isn't the light of a transition within Ir's own d or f shells, which wasn't calculated. This hybrid's light, as it's calculated here, wasn't checked against measurement.", "Where Ir has a partly filled d or f shell, its levels are less sure, since its starting structures and spins come from semilocal functionals, and a hybrid too can misplace such a shell.", "The charge 0 is stable by only 0.10 eV, which is within this method's error, so it may not be stable at all.", "The search can miss holes that are trapped on separate anions, and the hybrid was given a further start for them only where its notes say so, on one choice of atoms. So a state with several holes may lie lower than any here, by some tenths of an eV or more, which would move or add levels on the valence band's side."]}, "run_times": ["HSE06 single point, with a search for lower states, in our DFT code, 2 runs (60 atoms): 247 to 366 s each on 8 vCPUs (AMD EPYC, Intel Xeon).", "HSE06 relaxation, with a search for lower states, in our DFT code, 8 runs (60 atoms): 240 to 5,204 s each on 8 vCPUs (AMD EPYC, Intel Xeon).", "HSE06 band edges of the host in our DFT code (5 atoms): 7 s on 16 vCPUs (AMD EPYC).", "HSE06 relaxation of the host's own cell in our DFT code (5 atoms): 13 s on 8 vCPUs (AMD EPYC).", "HSE06 band edges of the host in our DFT code (5 atoms): 16 s on 8 vCPUs (Intel Xeon).", "DD-RSH-CAM single point, with a search for lower states, in our DFT code, 2 runs (60 atoms): 276 to 341 s each on 8 vCPUs (AMD EPYC, Intel Xeon).", "DD-RSH-CAM relaxation, with a search for lower states, in our DFT code, 9 runs (60 atoms): 403 to 18,996 s each on 8 vCPUs (AMD EPYC, Intel Xeon).", "DD-RSH-CAM band edges of the host in our DFT code (5 atoms): 13 s on 16 vCPUs (AMD EPYC).", "DD-RSH-CAM relaxation of the host's own cell in our DFT code (5 atoms): 23 s on 8 vCPUs (AMD EPYC).", "DD-RSH-CAM band edges of the host in our DFT code (5 atoms): 83 s on 8 vCPUs (Intel Xeon).", "HSE06 single point of a reference in our DFT code, 2 runs (1 to 2 atoms): 20 to 37 s each on 8 vCPUs (AMD EPYC).", "r²SCAN single point, with a search for lower states, in our DFT code, 8 runs (60 atoms): 65 to 175 s each on 8 vCPUs (AMD EPYC, Intel Xeon).", "r²SCAN single point of a reference in our DFT code, 2 runs (1 to 2 atoms): 5 to 24 s each on 8 vCPUs (AMD EPYC, Intel Xeon).", "G₀W₀ of the host in our DFT code (5 atoms): 8 s on 16 vCPUs (Intel Xeon).", "G₀W₀ of a doped supercell in our DFT code (60 atoms): 173 s on 16 vCPUs (Intel Xeon)."]}